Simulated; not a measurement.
{"formula": "Ba2AlTaO6", "space_group": "R-3m", "property": "refractive index and optical absorption", "method": {"name": "r²SCAN by independent particles, moved to HSE06's gap, without excitons, local fields, phonons or spin–orbit coupling", "program": "dft", "known_error": "In our tests on 54 crystals with direct gaps over 1.2 eV, it missed the refractive index measured below the gap by 3% on average, while Abbe numbers were about a quarter too high, and absorption near the edge was often only half the measured."}, "notes": ["The onsets share the error of HSE06's gap. In our tests on 35 oxides of early transition metals to which it gave over 4 eV, HSE06's gap was always wider than the measured one, mostly an edge of absorption, by 1.0 eV on average.", "The remaining notes are on the crystal's structure and ground state.", "In a wide-gap oxide of Ti, V, Nb, Ta, Mo or W, the gap in r²SCAN is typically 0 to 15% below the measured edge of absorption, by our tests."], "caution": "The crystal's structure or ground state is in some doubt; see the notes after the results.", "structure": {"cell": {"a": 5.757, "c": 28.121}, "sites": [["Ba", "6c", 0, 0, 0.1324], ["Ba", "6c", 0, 0, 0.2824], ["Al", "3a", 0, 0, 0], ["Al", "3b", 0, 0, 0.5], ["Ta", "6c", 0, 0, 0.4065], ["O", "18h", 0.1484, 0.8516, 0.4567], ["O", "18h", 0.1632, 0.8368, 0.0388]], "relaxed_in": "r²SCAN", "starting_structure": "a calculated one from the Alexandria database"}, "values": {"refractive_index_at_long_wavelengths": 1.99, "electronic_permittivity": 3.94, "refractive_index_at_589_nm": 2.02, "birefringence_at_long_wavelengths": 0.002, "birefringence_at_589_nm": 0.003, "abbe_number": 41, "onset_of_direct_absorption_at_1_per_μm_eV": 5.44, "onset_above_band_gap_eV": 0.56, "onset_of_direct_absorption_at_10_per_μm_eV": 5.87, "direct_absorption_at_589_nm_per_μm": 0, "efficiency_of_an_ideal_solar_cell_0.5_μm_thick_by_direct_absorption_percent": 0.0}, "ground_state": {"method": "r²SCAN", "program": "dft", "energy_above_hull_meV_per_atom": 28, "magnetic_order": "none"}, "notes_on_the_results": {"notes": ["Every transition is moved up by 1.05 eV, which makes the least direct gap 4.88 eV, as in HSE06. That is also its band gap.", "The transition across r²SCAN's least direct gap, at Γ, is forbidden or nearly so: its Kane energy 2|p|²/m is under 0.01 eV. The first transition at that point whose mean Kane energy is 1 eV or more lies 0.69 eV higher.", "Direct absorption that is under 1 per μm, but can still matter in a thick piece, begins at the least direct gap of 4.88 eV.", "Some polarisation reaches 1 per μm at 5.32 eV, and at 5.53 eV all of them do, a spread of 0.21 eV. By axis, it is first reached at 5.32 eV across c and 5.53 eV along c.", "Up to 12 eV, the mean ε₂, smoothed by 0.1 eV, has peaks of 4.6 at 6.9 eV and 5.3 at 10.1 eV.", "The remaining notes are on the crystal's structure and ground state.", "Another structure of this formula, one from Alexandria in space group Fm-3m, lies 28 meV per atom below the crystal."]}, "run_times": {"this_property": ["HSE06 single point with band energies (20 atoms, 25 k-points, bands at 3 k-points): 20 s on 16 vCPUs (AMD EPYC).", "r²SCAN single point with independent-particle optics (20 atoms, 64 k-points, 161 bands, k·p interpolation between the k-points): 45 s on 4 vCPUs (AMD EPYC).", "r²SCAN single point with independent-particle optics (20 atoms, 64 k-points, 1 k-point for the optics, 65 empty bands): 12 s on 4 vCPUs (AMD EPYC).", "Together these used 9.1 vCPU-minutes."]}}